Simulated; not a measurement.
{"film": "amorphous In–Zn oxide (In:Zn = 2:1)", "atoms_in_a_cell": {"In": 48, "Zn": 24, "O": 96}, "method": "Plane-wave PAW calculations in our DFT code, on periodic amorphous cells of about 72 metal atoms, which a learned potential quenched and r²SCAN relaxed. The other methods are single points there, and the nuclei are at rest. DD-PBE0 has 1/ε∞ of exact exchange, and HISS is a double range-separated hybrid. DD-RSH-CAM has Thomas and Fermi's range here, counting the d shells, which isn't fitted to ε(q) as the published method's is. In the gaps that share is 0.246 and that range 1.28 Å⁻¹, while for ε∞ DD-PBE0's share is 1.11 over r²SCAN's ε∞ of the cell. The structures are from the one k-point (¼, ¼, ¼), and the levels and masses from a 2×2×2 mesh that includes Γ. Permittivities are by perturbation theory, with the field on a shifted 2×2×2 mesh. The middle of the smooth cutoff is at 540 eV, or 510 in the hybrids and 570 in TASK, and the ageing's trials were at 330.", "film's_making": "The film is modelled by 8 cubic, periodic and stoichiometric cells of 168 atoms, with no surface and no hydrogen of their own. A learned potential cooled each from a melt, at 30 K/ps from 1,900 to 700 K, at no pressure. Most compositions were cooled more slowly, but those like this one then tend to crystallise. r²SCAN relaxed the cells to zero pressure, though a cube keeps a shear stress of about 1 GPa, and aged them: it put a vacancy (neutral, and +2) or a proton at each O, or a hydride beside each metal atom, relaxed, undid that and relaxed again, and kept any form that was over 0.04 eV lower with no O–O or metal–metal bond. A wider search can still find lower ones. A sputtered or ALD film isn't made so, and its structure may differ.", "definitions": "The gap is from the highest filled level to the lowest empty one. The former is a localised tail state, so it isn't a Tauc gap. An edge's zero is the electrostatic potential within 0.5 Å of the O nuclei, less the free atom's, as a mean. It depends on the PAW datasets, so only changes between films in one method mean anything. Those aren't band offsets, since the zero moves with O's neighbours, as a core level does. The mass is the mean of three at the conduction band's minimum, with no carriers. The ions' part is harmonic and at fixed strain, and one soft mode can raise it greatly, so a film's is its cells' median. A metal atom is bonded to each O within 2.65 Å for In, 2.4 for Ga and 2.5 for Zn. The number of atoms that a state is spread over is the inverse of the sum of their shares' squares. Bragg strength is the mean of the three largest |⟨exp(ik·r)⟩|², and crystal-like atoms are counted by Steinhardt's q₆, each for the more ordered of the cations and the anions. A cell that passed 0.35 or 25% was dropped.", "known_errors": "In one cell of InGaZnO₄, Γ alone gave gaps within 0.05 eV (1.1%) of this mesh's in r²SCAN, TASK, HSE06, PBE0, DD-RSH-CAM and G₀W₀, and finer meshes raised r²SCAN's ε∞ by 0.4%. G₀W₀'s gap there, at Γ, was 21% wider from HSE06 than from r²SCAN. Before any ageing, eight cells of InGaZnO₄ that were three times as large had mean gaps at Γ 11 ± 4% narrower in r²SCAN and 7 ± 2% in HSE06 than eight of this size (with standard errors). So the gap isn't converged in size, probably since a larger cell holds a deeper tail state. In r²SCAN those cells were 1.3 ± 0.8% denser, and their mean bonds 0.1 to 0.2% longer. For ten cells drawn at random across the films, r²SCAN in VASP (at 600 eV, with its own PAW datasets) gave gaps at Γ 1.2 to 2.7% narrower than our DFT code's, and pressures of 0.8 to 1.1 GPa, which our DFT code's stiffnesses turn into 0.8 to 1.2% more volume. With harder datasets, at 750 eV and Γ alone, one of them had −0.6 GPa.", "lab_check": "Against measured films, r²SCAN's densities of InGaZnO₄, In₂O₃ and Ga₂O₃ were 2.3% off and the peaks of six bond lengths 0.9% (root mean squares), within our bars of 5 and 2%. Ten measured gaps, of eight compositions from In:Ga:Zn 1:0:1 to Ga₂O₃, were compared with the nearest of ours. On average HSE06's were 21% too narrow, which misses our bar of 15%, r²SCAN's 56%, TASK's 25% and those of G₀W₀ on r²SCAN 6%, while HISS's were 8% too wide, DD-PBE0's 9% and DD-RSH-CAM's 34%. A measured gap is an extrapolated onset, which leaves out the tail states that set these. HSE06's changes with composition were off by 18% of the measured changes (0.14 eV), within our bar of 50%. With no bar set, for InGaZnO₄ and Ga₂O₃ the root of DD-PBE0's ε∞ was 3 to 5% under the refractive index at 620 to 980 nm, and that ε∞ with the ions' part was 1 and 10% over the static permittivity. The masses and edges weren't checked.", "cell": 2, "structure_in_r²SCAN": {"cube's_side_Å": 13.0018, "positions_Å": ["In 5.380 8.306 3.576", "In 7.924 1.115 7.231", "In 3.999 6.224 6.450", "In 6.552 11.451 5.010", "In 2.784 3.338 8.353", "In 5.760 1.738 9.616", "In 8.997 6.931 8.775", "In 3.671 6.399 9.636", "In 10.821 12.350 7.415", "In 3.376 1.336 3.271", "In 11.575 8.880 9.054", "In 2.276 11.668 4.408", "In 1.916 7.887 4.470", "In 3.966 9.907 6.337", "In 7.758 12.379 1.877", "In 9.010 3.622 9.525", "In 6.071 8.764 9.527", "In 9.246 4.641 5.982", "In 8.879 8.596 12.036", "In 0.171 11.457 10.100", "In 12.087 4.999 8.444", "In 2.619 0.615 10.108", "In 11.374 2.203 5.728", "In 12.496 9.679 12.825", "In 8.420 3.258 3.000", "In 10.795 1.077 1.779", "In 6.410 4.802 7.980", "In 2.935 8.266 1.409", "In 11.182 6.312 11.287", "In 12.963 10.311 6.119", "In 2.860 5.200 2.715", "In 5.673 3.437 1.166", "In 8.809 4.799 0.257", "In 0.428 0.743 12.665", "In 5.544 9.269 12.768", "In 12.266 9.102 3.221", "In 1.093 7.656 11.145", "In 9.372 13.000 4.441", "In 1.432 0.801 6.586", "In 8.938 6.970 3.402", "In 7.830 1.745 12.170", "In 0.906 4.475 5.631", "In 1.214 7.373 7.857", "In 4.761 0.429 12.652", "In 2.468 11.172 12.345", "In 5.883 4.733 4.425", "In 11.211 4.521 3.260", "In 7.122 7.877 6.293", "Zn 2.661 2.718 0.697", "Zn 9.315 10.005 5.236", "Zn 4.362 3.633 11.204", "Zn 0.576 2.014 3.214", "Zn 11.049 2.704 11.645", "Zn 1.075 4.002 11.071", "Zn 10.380 12.083 12.459", "Zn 0.306 6.692 1.245", "Zn 4.483 0.593 6.611", "Zn 12.509 1.884 9.051", "Zn 6.686 5.985 11.296", "Zn 11.449 7.152 5.956", "Zn 5.976 6.468 1.363", "Zn 8.005 10.782 8.270", "Zn 7.454 11.567 11.661", "Zn 5.426 11.829 9.034", "Zn 3.237 9.809 9.629", "Zn 12.604 12.172 2.889", "Zn 6.120 1.230 4.060", "Zn 3.540 5.882 12.581", "Zn 10.065 10.223 1.669", "Zn 4.563 11.412 2.079", "Zn 9.481 0.613 9.895", "Zn 12.603 3.895 0.686", "O 4.699 0.075 10.399", "O 7.050 7.903 11.230", "O 4.465 1.634 4.978", "O 7.690 8.633 8.213", "O 7.812 1.859 9.919", "O 9.541 6.624 12.547", "O 9.779 12.133 1.323", "O 1.850 9.196 12.806", "O 12.543 7.469 12.640", "O 1.675 2.922 6.655", "O 4.552 9.136 10.909", "O 0.271 9.221 7.836", "O 4.484 11.861 5.686", "O 12.873 5.123 2.179", "O 2.327 5.665 4.765", "O 4.652 10.160 8.289", "O 0.467 0.585 10.201", "O 11.484 11.139 8.975", "O 7.904 5.016 4.386", "O 12.848 8.326 5.115", "O 11.030 3.107 1.603", "O 5.594 6.824 5.166", "O 4.747 9.514 1.924", "O 1.581 0.782 4.476", "O 9.863 0.876 6.282", "O 8.505 11.232 3.703", "O 9.201 3.397 11.729", "O 8.908 12.880 11.531", "O 9.921 3.180 4.478", "O 1.575 11.670 6.475", "O 12.713 6.812 9.610", "O 10.382 10.059 12.575", "O 0.975 2.806 12.775", "O 11.336 0.469 3.827", "O 7.500 10.067 12.936", "O 6.821 12.990 0.064", "O 2.657 5.485 8.000", "O 8.014 10.909 6.410", "O 10.033 8.078 10.297", "O 7.748 2.925 0.943", "O 12.112 10.552 1.706", "O 2.090 5.785 11.134", "O 4.946 3.506 8.932", "O 3.922 4.033 0.115", "O 2.970 9.720 4.505", "O 6.758 5.242 0.113", "O 9.374 5.179 2.220", "O 12.880 9.422 10.713", "O 6.927 10.858 9.895", "O 3.020 1.043 8.011", "O 7.614 5.287 9.694", "O 3.006 12.362 2.603", "O 10.679 2.125 9.727", "O 12.694 3.273 4.439", "O 6.011 12.373 3.049", "O 0.432 3.601 9.206", "O 10.999 3.892 6.989", "O 10.574 5.998 4.683", "O 3.542 7.329 3.201", "O 5.101 4.435 6.328", "O 5.990 0.459 7.920", "O 12.059 4.426 11.834", "O 2.255 3.094 2.670", "O 10.624 7.681 7.592", "O 5.265 6.876 8.256", "O 4.622 7.423 0.305", "O 8.761 1.129 2.732", "O 8.707 8.228 5.053", "O 0.960 8.129 2.505", "O 10.303 8.587 2.672", "O 11.300 0.943 12.582", "O 2.574 0.358 12.313", "O 2.396 8.066 9.492", "O 6.360 2.947 3.283", "O 7.037 7.501 2.558", "O 0.020 5.982 6.784", "O 10.321 5.296 9.515", "O 0.065 0.742 1.803", "O 4.444 11.315 0.006", "O 5.718 2.243 11.794", "O 12.406 0.933 7.243", "O 7.375 0.478 5.300", "O 5.835 9.431 5.312", "O 2.793 7.966 6.503", "O 4.350 1.673 1.358", "O 2.210 6.215 1.013", "O 0.307 11.636 12.290", "O 4.965 5.047 2.531", "O 8.062 3.252 7.493", "O 10.951 10.909 5.913", "O 4.838 5.522 11.013", "O 2.767 2.775 10.404", "O 2.288 11.373 10.183", "O 8.017 6.030 7.076", "O 0.297 10.855 4.079", "O 8.959 12.575 8.399"], "greatest_shear_stress_from_being_held_cubic_GPa": 2.1}, "network_in_r²SCAN": {"percent_of_atoms_by_their_number_of_bonds": {"In": {"4": 2, "5": 42, "6": 56}, "Zn": {"4": 88, "5": 12}, "O": {"3": 21, "4": 78, "5": 1}}, "bonds'_quartiles_Å": {"In–O": [2.119, 2.164, 2.227], "Zn–O": [1.946, 1.98, 2.045]}, "percent_of_linked_polyhedra_that_share": {"a corner": 73, "an edge": 27, "a face": 0}, "radius_of_a_cell's_widest_void_to_the_nuclei_Å": 2.4, "Bragg_strength": 0.17, "percent_of_crystal-like_atoms": 1, "mean_Bader_charges_e": {"In": 1.92, "Zn": 1.29, "O": -1.28}}, "edge_states_in_HSE06": {"highest_filled": {"atoms_that_it_is_spread_over": 11, "percent_on": {"In": 3, "Zn": 17, "O": 80}}, "lowest_empty": {"atoms_that_it_is_spread_over": 156, "percent_on": {"In": 36, "Zn": 13, "O": 50}}}, "values": {"gap, in eV": {"r²SCAN": 0.71, "TASK": 1.55, "HSE06": 1.81, "HISS": 2.69, "DD-PBE0": 2.46, "DD-RSH-CAM": 3.34, "G₀W₀ on r²SCAN": 2.13}, "valence edge against a reference at the O atoms, in eV": {"r²SCAN": -10.05, "TASK": -10.53, "HSE06": -10.91, "HISS": -11.91, "DD-PBE0": -11.29, "DD-RSH-CAM": -12.2}, "conduction edge against a reference at the O atoms, in eV": {"r²SCAN": -9.34, "TASK": -8.98, "HSE06": -9.1, "HISS": -9.22, "DD-PBE0": -8.83, "DD-RSH-CAM": -8.87}, "electron's effective mass, in m₀": {"r²SCAN": 0.188, "TASK": 0.243, "HSE06": 0.219}, "optical permittivity ε∞": {"r²SCAN": 4.57, "DD-PBE0": 4.09}, "ions' part of the static permittivity": {"r²SCAN": 9.3}, "density, in g/cm³": {"r²SCAN": 6.51}, "mean In–O bond, in Å": {"r²SCAN": 2.184}, "mean Zn–O bond, in Å": {"r²SCAN": 1.997}, "mean number of bonds of In": {"r²SCAN": 5.54}, "mean number of bonds of Zn": {"r²SCAN": 4.12}, "mean number of bonds of O": {"r²SCAN": 3.8}}, "ageing_in_r²SCAN": {"trials": 360, "of_which_lowered_the_cell": 0, "lower_forms_taken": 0, "each_cell's_fall_in_energy_eV": [0.0], "like_trials_afterwards_at_random_sites": 24, "falls_of_over_0.04_eV_in_those": []}, "note_on_the_runs": "A run of the ageing, or of its test, holds dozens to hundreds of relaxations, of which only the longest gives the steps and atoms below. A figure in a warning there is one run's.", "run_times": ["anneals by molecular dynamics, and relaxations with a learned potential, and not DFT, 3 runs (168 atoms): 133 to 967 s each on one shared H100.", "r²SCAN relaxation of the atoms and the volume, in our DFT code (168 atoms): 9 s on one H200.", "r²SCAN relaxations that age the cell, in our DFT code (169 atoms): 1,104 s on one H200.", "permittivities by perturbation theory, in r²SCAN and then DD-PBE0, in our DFT code (168 atoms): 170 s on one H200.", "single points in r²SCAN, TASK, HSE06, HISS, DD-PBE0, DD-RSH-CAM, with the search for lower states, in our DFT code (168 atoms): 207 s on one H200.", "G₀W₀ on r²SCAN, in our DFT code (168 atoms): 40 s on one H200.", "effective masses by perturbation theory, in r²SCAN, TASK and HSE06, in our DFT code (168 atoms): 29 s on one H200.", "r²SCAN relaxations that test the cell's ageing, in our DFT code (167 atoms): 105 s on one H200."]}